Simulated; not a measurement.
{"formula": "K2MgNp3O12", "space_group": "P-1", "property": "Bader charges", "method": {"name": "r²SCAN+U (U = 1 eV on Np), with Bader's analysis of the density", "program": "our DFT code", "known_error": "In our tests on over 100 crystals, our DFT code's and VASP's mean charges of an element differed by 0.01 e in the median, and by about 0.3 e at most, in perchlorates, where our DFT code's match a calculation with all the electrons."}, "notes": ["Sites are numbered by element in the order of the structure's list, and are given only where an element's atoms differ by 0.05 e or more.", "A Bader charge is not an oxidation state: in a salt it's usually smaller, and in an alloy it also counts how the atoms share the space.", "Our own script averages the atoms' charges, and gives any maximum of the density on a bond between two like atoms of a non-metal or metalloid to those atoms.", "The values leave out spin–orbit coupling.", "The remaining notes are on the crystal's structure and ground state.", "The ground state's moments on neptunium are the spins alone, without the orbital moments that spin–orbit coupling brings. The real moments on neptunium, and their order, may be quite different, or they may vanish.", "With spin–orbit coupling a gap in r²SCAN+U is usually too narrow, so it needn't be nearer the real one than the gap without.", "r²SCAN+U can choose the wrong magnetic order, or give one to a crystal that really has none.", "With a U, an order of the f orbitals can distort a crystal far more than it really does."], "caution": "The crystal's structure or ground state is in some doubt; see the notes after the results.", "values": {"mean_charges_e": {"K": 0.92, "Mg": 1.78, "Np": 2.94, "O": -1.04}, "charges_of_unlike_sites_e": {"Np1": 2.98, "Np2": 2.98, "Np3": 2.86, "O1": -0.98, "O2": -1.0, "O3": -1.02, "O4": -1.03, "O5": -1.08, "O6": -1.1}, "mean_basin_volumes_Å3": {"K": 22.6, "Mg": 4.6, "Np": 13.8, "O": 16.7}}, "structure": {"cell": {"a": 7.348, "b": 7.424, "c": 7.471, "alpha": 64.45, "beta": 64.71, "gamma": 64.73}, "sites": [["K", "2i", 0.4883, 0.6722, 0.698], ["Mg", "1a", 0, 0, 0], ["Np", "1b", 0, 0, 0.5], ["Np", "1c", 0, 0.5, 0], ["Np", "1d", 0.5, 0, 0], ["O", "2i", 0.0556, 0.0583, 0.6852], ["O", "2i", 0.0705, 0.6832, 0.0499], ["O", "2i", 0.0719, 0.6639, 0.7005], ["O", "2i", 0.3019, 0.9357, 0.3467], ["O", "2i", 0.3137, 0.9486, 0.9308], ["O", "2i", 0.3345, 0.3135, 0.9439]], "relaxed_in": "r²SCAN+U (U = 1 eV on Np)", "starting_structure": "a calculated one from the Alexandria database"}, "ground_state": {"method": "r²SCAN+U", "program": "our DFT code", "energy_above_hull_meV_per_atom": 89, "magnetic_order": "ferromagnetic", "kind_of_order_is_decided_in_this_method": false}, "notes_on_the_results": {"notes": ["The basins leave out 8% of the cell, where the density is under 0.001 electrons per bohr³.", "The remaining notes are on the crystal's structure and ground state.", "The crystal's relaxation moved far from the starting structure.", "The crystal's relaxation began in space group R-3m with 18 atoms in the primitive cell, and didn't keep that symmetry.", "The magnetic order is undecided, since the lowest states are too close to rank with confidence. The spins lie 7.3 Å or more apart and hardly couple, so they would be paramagnetic at all but the lowest temperatures."]}, "run_times": {"this_property": ["Our DFT code, r²SCAN+U single point with Bader charges (18 atoms, 144 k-points, spin-polarised): 2.1 min on 16 vCPUs (Intel Xeon)."]}}